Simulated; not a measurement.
{"formula": "GaPOSe3", "space_group": "P1", "property": "large polarons", "method": {"name": "r²SCAN, by Fröhlich's model and Feynman's solution of it, from the band masses, the Born charges and the vibrations at Γ", "program": "dft", "known_error": "In our tests on six simple semiconductors and halides, the electrons' coupling lay within 20% of the value that follows from measurements in five (listed by Devreese, arXiv:cond-mat/0004497) and was half of it in CuCl (whose measured phonon we took from memory), and holes, edges of d or f bands and compounds of Pb, Bi or Po weren't tested."}, "notes": ["Spin–orbit coupling is left out. Where an edge is made of the levels of Se, other than s levels, it can change that carrier's mass severalfold, and the other values change with the mass.", "Masses are in electron masses, at the polar phonons' energy from each band edge, and α is the Fröhlich coupling. The model leaves out short-range forces, which can trap a carrier whatever its α.", "Here k is in the reciprocal vectors of the cell that is given.", "The remaining notes are on the crystal's structure and ground state.", "The gap in r²SCAN is typically 20 to 30% too narrow, by our tests."], "caution": "Some of these results are doubtful; see the notes after them.", "values": {"electron_frohlich_coupling": null, "electron_polaron_binding_meV": null, "electron_polaron_mass_m_e": null, "hole_frohlich_coupling": null, "hole_polaron_binding_meV": null, "hole_polaron_mass_m_e": null, "mean_longitudinal_polar_phonon_meV": 36}, "structure": {"cell": {"a": 5.493, "b": 6.012, "c": 5.871, "alpha": 120.26, "beta": 114.47, "gamma": 91.11}, "sites": [["Ga", "1a", 0, 0, 0], ["P", "1a", 0.7765, 0.2342, 0.4752], ["O", "1a", 0.8692, 0.0199, 0.2645], ["Se", "1a", 0.1396, 0.6033, 0.7884], ["Se", "1a", 0.4217, 0.3521, 0.2522], ["Se", "1a", 0.6294, 0.1032, 0.6981]], "relaxed_in": "r²SCAN", "starting_structure": "a calculated one from the Open Quantum Materials Database"}, "ground_state": {"method": "r²SCAN", "program": "dft", "energy_above_hull_meV_per_atom": 96, "magnetic_order": "none"}, "notes_on_the_results": {"notes": ["ε∞ is 5.29 and ε₀ is 8.03, and 1/ε∞ − 1/ε₀, as a mean over directions, is 0.0646. The longitudinal polar modes that screen most lie between 13 and 120 meV. One mean stands for them only roughly.", "Electrons, at a point near k = (0.04, −0.1, 0.52): the conductivity mass is 0.94, and α uses ⟨√m⟩² = 1.1. Summed over the polar modes, α is 1.41, and with a mean phonon of 36 meV the length √(ħ/2mω) is 9.8 Å. The polaron is bound by 51.8 meV, and its mass is 1.3. With the band's anisotropy, the coupling is taken to add to the polaron's mass as α = 1.68 would in a round band. By direction and band, the masses run from about 0.49 to 3.2 or more, so one mass stands for them only roughly. None of these numbers for the electrons counts as a value, since in r²SCAN another valley at a point near k = (0.28, −0.26, 0.24), or a flat stretch of the band, lies within 0.05 eV of their edge, and the model leaves that out.", "Holes, at a point near k = (0.11, 0.65, −0.38): the conductivity mass is 1.3, and α uses ⟨√m⟩² = 1.3. Summed over the polar modes, α is 1.56, and with a mean phonon of 36 meV the length √(ħ/2mω) is 8.8 Å. The polaron is bound by 57.8 meV, and its mass is 1.7. By direction and band, the masses run from about 0.89 to 2.8 or more, so one mass stands for them only roughly. None of these numbers for the holes counts as a value, since in r²SCAN another valley at the zone-boundary point k = (0.5, 0.5, −0.5), or a flat stretch of the band, lies within 0.05 eV of their edge, and the model leaves that out."]}, "run_times": {"this_property": ["r²SCAN DFPT Γ-point phonons, permittivity and Born charges with their ground state (6 atoms, 5×5×5 k-mesh, further k-points of its own for the field's response): 51 s on 16 vCPUs (Intel Xeon).", "r²SCAN single point with band energies, 2 runs (6 atoms, 80 k-points, bands at 393 k-points): 16 to 21 s each on 16 vCPUs (Intel Xeon).", "r²SCAN single point with band energies, 7 runs (6 atoms, 80 k-points): from 11 s (bands at 1 k-point) to 23 s (bands at 44 k-points) on 4 vCPUs (Intel Xeon), summing to 2.0 min.", "Together these used 31 vCPU-minutes."]}}